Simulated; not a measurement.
{"title": "Selective deposition: H₂ [hydrogen] on what Ru(dmpd)₂ [bis(2,4-dimethylpentadienyl)ruthenium] leaves on amorphous Ta₂O₅ with 4.7 OH per nm²", "notation": "A star marks what is bound to the surface. dmpd is 2,4-dimethylpentadienyl. Where an atom is called the face's, it may be the fragment's.", "series": [{"series": "Selective deposition: H₂ [hydrogen] on what Ru(dmpd)₂ [bis(2,4-dimethylpentadienyl)ruthenium] leaves on each surface", "what_changes": "the surface"}, {"series": "Selective deposition: H₂ [hydrogen] on what each precursor leaves on amorphous Ta₂O₅ with 4.7 OH per nm²", "what_changes": "the precursor"}, {"series": "Selective deposition: each co-reactant on what Ru(dmpd)₂ [bis(2,4-dimethylpentadienyl)ruthenium] leaves on amorphous Ta₂O₅ with 4.7 OH per nm²", "what_changes": "the co-reactant"}], "method": {"slab": "The slab was cut from a glass that the learned potential PET-MAD-S 1.6 quenched from the melt, and that r²SCAN+rVV10 relaxed to zero stress. Its lower part is held, and carries three split water molecules. That potential placed the water, and annealed the slab, and r²SCAN+rVV10 then chose among several forms. It carries the product of the fastest first reaction that was found, O–H* + Ru(dmpd)₂ → O–Ru(dmpd)* + Hdmpd. For this record DFT relaxed all but the 49 held atoms of the slab's 120 (RuTa₂₄C₇H₂₂O₆₆), in a periodic cell of 11.13 by 11.42 Å at 92° (1.27 nm²) that is 30 Å high.", "dft": "Plane-wave PAW DFT, with a cutoff of 540 eV (around which the plane waves fade out), the Γ point alone, Gaussian smearing of 0.01 eV and a dipole correction. Each gas is one molecule in a box, at the same cutoff. Structures were converged on r²SCAN+rVV10's own forces, to 0.03 eV/Å unless a doubt says otherwise, by our optimiser, in which a learned potential only chooses the next point. Each energy is then a single point with a search for lower electronic states, magnetic ones included. The values in HSE06-D3(BJ), optB88-vdW, rev-vdW-DF2 and ωB97M-V are such single points on r²SCAN+rVV10's structures, and not those methods' own minima or saddles. ωB97M-V was run only where r²SCAN+rVV10 gives the slab a gap of over 1.2 eV in all the states concerned.", "search_for_poses": "The bound state is the lowest unreacted one that the searches for reactions met, so only places near the reacting sites were tried.", "search_for_reactions": "The sorts of reaction were chosen by rule, from the molecule's groups and the face's sites. Each was searched with the potential PET-MAD (PET-MAD-S 1.6, learned from r²SCAN without spin), with D3(BJ) added, from many docked starts at a few sites of each kind, by climbing from half-made bonds and by driving them. A second search with a learned potential proposed further paths. DFT followed the likeliest paths of the likeliest sorts, going by their tops and by how firmly their products are held. A product is its own path's, and a lower one may lie at another site. A saddle has a negative curvature in DFT, and was followed down on both sides. No barrier was searched for between the gas, the bound state and a path's own start. A lower path, or another reaction altogether, may exist.", "warnings": "The optimiser's points go through the program's interface for dynamics, which can warn of a trajectory's energy whenever the search jumps to an unrelated structure. A real change of electronic state at a given structure shows against its single point, and is then listed as a doubt.", "states": "All of these are r²SCAN+rVV10's, unless a key names another method. An atom's number is its place in the cell, and a bonded neighbour is any atom within about 1.3 times the sum of the covalent radii, which at a saddle can be a mere contact. Energies count from the surface before the step, with any arriving gas far away. An imaginary wavenumber is from DFT's curvature along a direction that the optimiser's model gave, so its size is a lower limit. Atoms' moments are Hirshfeld's. A slab's gap and edges are those of the whole thin slab at its k-points, surface states and underside included, so they aren't the material's own. Where a molecule has no bound empty level, its LUMO is a state of its box. The dipole is the whole cell's, and is positive where its positive end is on top. Lists of vibrations hold the other atoms still, and so can give a smaller imaginary one. Positions are those of the molecule and the atoms that hold it, with the vacuum along +z."}, "known_errors": ["This method's transition states missed our check against measurements: r²SCAN+rVV10 put 18 of 19, mostly of small molecules on silicon and metals, lower against the gas than experiments do, and was off by 0.38 eV on average (76% of their mean size, or 3.7 decades in a rate at 250 °C), and rev-vdW-DF2 by 0.30 eV (59%). A second check judged r²SCAN+rVV10's mean errors by pass marks that we fixed beforehand. Its measurements are mostly of small molecules, and its desorptions mostly of weakly bound ones, near 200 K. The 55 free-energy barriers to desorption from metals were 22% off, mostly too high, which passes, but is no better than guessing one value for all (rev-vdW-DF2 was 30% off, mostly too low, and misses). Without Au and Ag r²SCAN+rVV10's error is 32%, which would miss. The 31 on bare oxides and graphite were 18% off, which passes (rev-vdW-DF2 was 29% off, and misses). The 20 prefactors of desorption were 1.5 decades off, mostly too high, which only just passes, but is no better than guessing one value for all. The 16 free-energy barriers to a first reaction on metals were 26% off, mostly too low, which misses (rev-vdW-DF2 was 26% off, mostly too low, and misses). The 14 free-energy barriers to a layer's decomposition on metals were 51% off, mostly too high, which misses, and is no better than guessing one value for all (rev-vdW-DF2 was 50% off, and misses). The worst was four times too high, in a perfect layer that left its fragments no free site, and 3 more layers gave no value. The 10 chances that a precursor reacts at a collision were 4.2 decades off, too high in 8, which misses, and is no better than guessing one value for all (rev-vdW-DF2 was 4.0 decades off, too high in 8, and misses). About half of those references are our estimates from the dose that saturates a face, whereas the calculation is for its best site. The 12 chances that H₂ or CH₄ reacts at a collision with a metal were 1.6 decades off, too high in 12, which passes (rev-vdW-DF2 was 1.0 decades off, too high in 10, and passes). The 43 full layers' densities were 27% off, which misses. On metals the outcome was right for 42 of 43 molecules that react on heating, and 18 of 27 that leave whole, which misses. Another 5 of its slowest cases hadn't ended. No rate was checked for a precursor of Mo, Ru or Hf, on a native oxide, or for any precursor on a layer.", "In r²SCAN+rVV10, 39 bound states moved by 0.02 eV on average (1% of the binding), and by 0.2 eV at most. The tops of 34 fastest reactions moved by 0.11 eV (11% of the barrier): four were lower by 0.1 to 0.5 eV, and three were higher, the worst by 0.8 and 1.2 eV. Once a slower reaction's top fell by 0.5 eV, which made it the fastest. Both searches share their potentials and their rules for sites, so they can miss the same path.", "Outside the rates, energies are electronic ones, extrapolated to no smearing, with no zero-point, thermal or entropy terms and no spin–orbit coupling. They hold for this slab and coverage, and the slab's size wasn't varied for this case.", "The face is one ideal slab, without steps, defects or impurities other than any that its description names, and it carries one such molecule in each cell.", "These are calculated steps on ideal slabs, and no forecast of whether or where a film grows, even where the methods agree. A rule that we built on such steps called 22 of 50 published cases of selective deposition rightly (44%), where always saying “no selectivity” gets 25.", "The Ta₂O₅ slab isn't in its lowest form. The values here count from the slab as it was prepared, unless they say otherwise."], "doubts": ["This is one patch of 1.3 nm² of one glass, whose sites differ from each other and from other patches'.", "The fragment is taken as given. By r²SCAN+rVV10 at 250 °C and 10 Pa it forms at 10^4.0 s⁻¹ for each site. That first reaction has doubts of its own."], "binding": {"reference": "The binding counts from another form of the surface, 0.02 eV below the prepared one in r²SCAN+rVV10, which was met in this search, so that the surface's own rearrangement isn't taken for binding. “The surface alone” below is that form, whose levels and dipole can differ from the prepared one's.", "value": {"quantity": "adsorption energy, which is negative where it binds. With its sign turned it's the barrier to desorption, if none lies in the way of adsorption", "eV": {"r²SCAN+rVV10": -0.44, "HSE06-D3(BJ)": -0.43, "optB88-vdW": -0.35, "rev-vdW-DF2": -0.35, "ωB97M-V": -0.48}, "agreement": "The slab's 5 methods with dispersion agree on the sign, and span 0.13 eV, or 30% of r²SCAN+rVV10's value."}, "held_by": "2 bonds between its H and the face's Ru", "shortest_distances_Å": {"its H to the face's Ru": 1.7}, "its_most_stretched_bond": "H–H, by 18%", "states": {"the surface alone": {"bonded_neighbours_Å": {"Ru102": "O99 2.02, O97 2.16, C103 2.07, C107 2.07, C109 2.11, C106 2.12, C104 2.13"}, "bader_charges_e": {"Ru102": 1.0}, "gap_eV": {"r²SCAN+rVV10": 1.41, "HSE06-D3(BJ)": 2.5}, "band_edges_from_the_vacuum_eV": {"r²SCAN+rVV10": {"highest_filled": -4.3, "lowest_empty": -2.89}, "HSE06-D3(BJ)": {"highest_filled": -5.08, "lowest_empty": -2.58}}, "dipole_e_Å": 0.36}, "the free molecule": {"bonded_neighbours_Å": {"H121": "H122 0.74", "H122": "H121 0.74"}, "bader_charges_e": {"H121": 0.0, "H122": 0.0}, "homo_lumo_gap_eV": {"r²SCAN+rVV10": 10.91, "HSE06-D3(BJ)": 11.49}}, "the bound molecule": {"bonded_neighbours_Å": {"Ru102": "H122 1.70, H121 1.76, O99 2.09, O97 2.24, C109 2.12, C104 2.14, C107 2.14, C103 2.16, C106 2.17", "H121": "H122 0.88, Ru102 1.76", "H122": "H121 0.88, Ru102 1.70"}, "bader_charges_e": {"Ru102": 0.98, "H121": -0.04, "H122": 0.02, "sum over the atoms from the gas": -0.02}, "gap_eV": {"r²SCAN+rVV10": 1.93, "HSE06-D3(BJ)": 3.03}, "dipole_e_Å": 0.39}}, "vibrations": {"method": "r²SCAN+rVV10, harmonic, with imaginary wavenumbers written as negative", "moving_atoms": "H2", "zero_point_energy_less_the_reactants_eV": 0.17, "wavenumbers_per_cm": [2726, 1802, 996, 630, 551, 442]}, "positions_Å": "Ru102 2.75 6.02 17.65; H121 4.46 5.73 17.38; H122 4.33 5.81 18.24"}, "reactions": [{"sort": "transfer of its hydrogen to the fragment's dmpd", "equation": "Ru(dmpd)* + H₂ → RuH* + Hdmpd", "reacting_bonds": {"where_the_path's_search_began": "at the grafted Ru, with the molecule's hydrogen going straight to the dmpd", "bonds_to_form": ["H122–C109", "Ru102–H121"], "bonds_to_break": ["H121–H122"], "bonds_free_to_break_or_stay": ["Ru102–C103", "Ru102–C104", "Ru102–C106", "Ru102–C107", "Ru102–C109"]}, "outcome": "One saddle was found on the path. The product has a lower form, which a learned potential found and DFT relaxed, and the way to it wasn't calculated.", "doubts": ["Some of these results are doubtful; see the notes after them."], "reference": "Its energies count from another form of the surface, 0.02 eV below the prepared one in r²SCAN+rVV10.", "values": [{"quantity": "barrier, from the bound molecule to the highest saddle", "eV": {"r²SCAN+rVV10": 0.23, "HSE06-D3(BJ)": 0.26, "optB88-vdW": 0.23, "rev-vdW-DF2": 0.22, "ωB97M-V": 0.3}, "agreement": "The slab's 5 methods with dispersion span 0.08 eV, or 35% of r²SCAN+rVV10's value."}, {"quantity": "energy of the highest saddle, from the reactants apart", "eV": {"r²SCAN+rVV10": -0.21, "HSE06-D3(BJ)": -0.17, "optB88-vdW": -0.11, "rev-vdW-DF2": -0.13, "ωB97M-V": -0.19}, "agreement": "The slab's 5 methods with dispersion agree on the sign, and span 0.10 eV, or 48% of r²SCAN+rVV10's value."}, {"quantity": "reaction energy with all the products on the surface, from the reactants apart", "eV": {"r²SCAN+rVV10": -0.29, "HSE06-D3(BJ)": -0.3, "optB88-vdW": -0.18, "rev-vdW-DF2": -0.18, "ωB97M-V": -0.36}, "agreement": "The slab's 5 methods with dispersion agree on the sign, and span 0.18 eV, or 62% of r²SCAN+rVV10's value."}, {"quantity": "reaction energy with the by-product in the gas, from the reactants apart", "eV": {"r²SCAN+rVV10": 2.97, "HSE06-D3(BJ)": 2.92, "optB88-vdW": 2.94, "rev-vdW-DF2": 2.89, "ωB97M-V": 2.97}, "agreement": "The slab's 5 methods with dispersion agree on the sign, and span 0.08 eV, or 3% of r²SCAN+rVV10's value."}, {"quantity": "the same, with the product in its settled form", "eV": {"r²SCAN+rVV10": 2.21, "HSE06-D3(BJ)": 2.13, "optB88-vdW": 2.4, "rev-vdW-DF2": 2.33, "ωB97M-V": 2.22}, "agreement": "The slab's 5 methods with dispersion agree on the sign, and span 0.27 eV, or 12% of r²SCAN+rVV10's value."}, {"quantity": "desorption energy of the by-product, which includes the surface's relaxation afterwards, with no barrier searched for", "eV": {"r²SCAN+rVV10": 3.26, "HSE06-D3(BJ)": 3.22, "optB88-vdW": 3.12, "rev-vdW-DF2": 3.07, "ωB97M-V": 3.32}, "agreement": "The slab's 5 methods with dispersion agree on the sign, and span 0.25 eV, or 8% of r²SCAN+rVV10's value."}], "notes": ["Where two minima follow each other on the path, the saddle between them wasn't located. They can differ in conformation or in bonding.", "HSE06-D3(BJ)'s values are less sure, since the program warned of the settled product (dispersion reference change)."], "states": [{"state": "the path's start", "is": "a minimum", "energy_eV": -0.44, "lengths_Å": {"H122–C109": 2.63, "Ru102–H121": 1.76, "H121–H122": 0.88, "Ru102–C103": 2.16, "Ru102–C104": 2.14, "Ru102–C106": 2.17, "Ru102–C107": 2.14, "Ru102–C109": 2.12}, "bonded_neighbours_Å": {"Ru102": "H122 1.70, H121 1.76, O99 2.09, O97 2.24, C109 2.12, C104 2.14, C107 2.14, C103 2.16, C106 2.17", "C103": "H111 1.08, H110 1.09, C104 1.42, Ru102 2.16", "C104": "C103 1.42, C106 1.44, C105 1.50, Ru102 2.14", "C106": "H115 1.09, C107 1.42, C104 1.44, Ru102 2.17", "C107": "C106 1.42, C109 1.44, C108 1.50, Ru102 2.14", "C109": "H119 1.08, H120 1.09, C107 1.44, Ru102 2.12", "H121": "H122 0.88, Ru102 1.76", "H122": "H121 0.88, Ru102 1.70"}, "bader_charges_e": {"Ru102": 0.98, "C103": -0.1, "C104": -0.07, "C106": -0.14, "C107": -0.06, "C109": -0.11, "H121": -0.04, "H122": 0.02, "sum over the atoms from the gas": -0.02}, "gap_eV": {"r²SCAN+rVV10": 1.93, "HSE06-D3(BJ)": 3.03}, "dipole_e_Å": 0.39, "other_bonds_since_the_reactants": "Ru102–H122 formed"}, {"state": "intermediate 1", "is": "a minimum", "energy_eV": -0.36, "lengths_Å": {"H122–C109": 2.21, "Ru102–H121": 1.61, "H121–H122": 1.43, "Ru102–C103": 2.16, "Ru102–C104": 2.16, "Ru102–C106": 2.28, "Ru102–C107": 2.26, "Ru102–C109": 2.1}, "other_bonds_since_the_reactants": "Ru102–H122 formed"}, {"state": "the saddle", "is": "a saddle", "energy_eV": -0.21, "lengths_Å": {"H122–C109": 1.53, "Ru102–H121": 1.61, "H121–H122": 1.88, "Ru102–C103": 2.16, "Ru102–C104": 2.16, "Ru102–C106": 2.27, "Ru102–C107": 2.22, "Ru102–C109": 2.15}, "angles_deg": {"H121–H122–C109": 141, "Ru102–C109–H122": 48, "H122–H121–Ru102": 54, "C103–Ru102–H121": 91, "C104–Ru102–H121": 122, "C106–Ru102–H121": 160, "C107–Ru102–H121": 155, "C109–Ru102–H121": 117}, "imaginary_wavenumber_per_cm": 590, "bonded_neighbours_Å": {"Ru102": "H122 1.59, H121 1.61, O99 2.08, O97 2.15, C109 2.15, C103 2.16, C104 2.16, C107 2.22, C106 2.27", "C103": "H111 1.08, H110 1.09, C104 1.42, Ru102 2.16", "C104": "C103 1.42, C106 1.45, C105 1.50, Ru102 2.16", "C106": "H115 1.09, C107 1.40, C104 1.45, Ru102 2.27", "C107": "C106 1.40, C109 1.46, C108 1.50, Ru102 2.22", "C109": "H119 1.09, H120 1.09, C107 1.46, Ru102 2.15", "H121": "Ru102 1.61", "H122": "Ru102 1.59"}, "bader_charges_e": {"Ru102": 0.98, "C103": -0.09, "C104": -0.08, "C106": -0.1, "C107": -0.05, "C109": -0.08, "H121": -0.2, "H122": 0.02}, "gap_eV": {"r²SCAN+rVV10": 2.0, "HSE06-D3(BJ)": 3.15}, "dipole_e_Å": 0.5}, {"state": "the path's end", "is": "a minimum", "energy_eV": -0.29, "lengths_Å": {"H122–C109": 1.22, "Ru102–H121": 1.61, "H121–H122": 2.14, "Ru102–C103": 2.14, "Ru102–C104": 2.15, "Ru102–C106": 2.25, "Ru102–C107": 2.18, "Ru102–C109": 2.26}, "bonded_neighbours_Å": {"Ru102": "H121 1.61, H122 1.74, O99 2.09, O97 2.10, C103 2.14, C104 2.15, C107 2.18, C106 2.25, C109 2.26", "C103": "H111 1.08, H110 1.09, C104 1.42, Ru102 2.14", "C104": "C103 1.42, C106 1.44, C105 1.50, Ru102 2.15", "C106": "H115 1.09, C107 1.40, C104 1.44, Ru102 2.25", "C107": "C106 1.40, C109 1.48, C108 1.50, Ru102 2.18", "C109": "H120 1.09, H119 1.09, H122 1.22, C107 1.48, Ru102 2.26", "H121": "Ru102 1.61", "H122": "C109 1.22, Ru102 1.74"}, "bader_charges_e": {"Ru102": 0.99, "C103": -0.11, "C104": -0.08, "C106": -0.09, "C107": -0.06, "C109": -0.05, "H121": -0.23, "H122": 0.01}, "gap_eV": {"r²SCAN+rVV10": 1.83, "HSE06-D3(BJ)": 2.86}, "dipole_e_Å": 0.55, "other_bonds_since_the_reactants": "Ru102–H122 formed"}, {"state": "the surface after the step", "is": "a minimum", "lengths_Å": {"Ru102–H121": 1.57}, "bonded_neighbours_Å": {"Ru102": "H121 1.57, O99 1.94, O97 1.98", "H121": "Ru102 1.57"}, "bader_charges_e": {"Ru102": 0.83, "H121": -0.17}, "gap_eV": {"r²SCAN+rVV10": 1.62, "HSE06-D3(BJ)": 2.77}, "band_edges_from_the_vacuum_eV": {"r²SCAN+rVV10": {"highest_filled": -4.79, "lowest_empty": -3.17}, "HSE06-D3(BJ)": {"highest_filled": -5.49, "lowest_empty": -2.73}}, "dipole_e_Å": 0.28}, {"state": "the leaving gas", "is": "a molecule of C₇H₁₂", "lengths_Å": {"H122–C109": 1.09}, "bonded_neighbours_Å": {"C103": "H111 1.08, H110 1.08, C104 1.34", "C104": "C103 1.34, C106 1.46, C105 1.50", "C106": "H115 1.09, C107 1.34, C104 1.46", "C107": "C106 1.34, C108 1.50, C109 1.50", "C109": "H122 1.09, H120 1.09, H119 1.09, C107 1.50", "H122": "C109 1.09"}, "bader_charges_e": {"C103": -0.05, "C104": -0.01, "C106": -0.04, "C107": -0.01, "C109": 0.04, "H122": -0.01}, "homo_lumo_gap_eV": {"r²SCAN+rVV10": 4.32, "HSE06-D3(BJ)": 5.13}}, {"state": "the settled product", "bonded_neighbours_Å": {"Ru102": "H121 1.59, O99 1.99, O97 2.05, O80 2.25", "H121": "Ru102 1.59"}, "bader_charges_e": {"Ru102": 0.9, "H121": -0.2}, "moments_muB": {"cell": 2.0, "Ru102": 1.83, "O99": 0.11}, "gap_eV": {"r²SCAN+rVV10": 1.68, "HSE06-D3(BJ)": 2.97}, "dipole_e_Å": -0.07}], "vibrations_at_its_top": {"method": "r²SCAN+rVV10, harmonic, with imaginary wavenumbers written as negative", "moving_atoms": "C7H13", "zero_point_energy_less_the_reactants_eV": 0.16, "wavenumbers_per_cm": [3182, 3142, 3132, 3129, 3107, 3104, 3083, 3067, 3064, 3015, 3003, 2181, 1982, 1535, 1519, 1486, 1480, 1473, 1466, 1458, 1402, 1388, 1387, 1372, 1294, 1201, 1161, 1123, 1047, 1045, 1043, 1009, 1001, 963, 958, 918, 876, 865, 841, 792, 749, 709, 614, 565, 561, 479, 442, 431, 389, 318, 290, 233, 228, 192, 172, 153, 110, 80, 60, -580]}, "positions_Å": {"the saddle": "Ru102 2.74 6.00 17.62; C103 2.40 4.33 18.95; C104 1.25 4.54 18.16; C105 0.78 3.43 17.25; C106 0.52 5.79 18.05; C107 0.97 7.04 18.49; C108 0.35 8.30 17.96; C109 2.14 7.13 19.35; H110 2.92 3.39 18.78; H111 2.50 4.70 19.96; H112 1.61 2.76 17.00; H113 0.02 2.84 17.77; H114 0.35 3.80 16.32; H115 -0.28 5.80 17.32; H116 1.12 8.92 17.49; H117 -0.09 8.88 18.77; H118 -0.41 8.09 17.21; H119 2.11 6.60 20.30; H120 2.52 8.15 19.47; H121 4.30 5.61 17.49; H122 3.47 6.50 18.94", "the surface after the step": "O97 2.50 4.67 15.62; O99 2.89 7.89 16.54; Ru102 1.89 6.23 16.67; H121 2.99 5.75 17.68"}, "notes_on_the_results": {"doubts": ["H121–H122 parted between the path's start and intermediate 1, where no saddle was located, so the saddles given are those of other parts of the step."]}}, {"sort": "scission of its H–H bond across the fragment's bond to the face", "equation": "Ru(dmpd)* + H₂ → RuH(dmpd)* + H*, with that H on an atom that held the fragment", "reacting_bonds": {"where_the_path's_search_began": "with its hydrogen going to an O atom bonded to one Ru and one Ta", "bonds_to_form": ["H122–O99", "Ru102–H121"], "bonds_to_break": ["H121–H122"], "bonds_free_to_break_or_stay": ["Ru102–O99"]}, "outcome": "One saddle was found on the path. The product has a lower form, which DFT relaxed from another start, and the way to it wasn't calculated. The reaction energy is that form's.", "doubts": ["Where a top has no imaginary vibration, its softest one is taken as the reaction's.", "Some of these results are doubtful; see the notes after them."], "reference": "Its energies count from the prepared surface, unlike the binding's. A barrier from the bound molecule, and the rates, take each state from its own form of the surface, and the plain difference of the two states' energies is 0.02 eV larger.", "values": [{"quantity": "barrier, from the bound molecule to the highest saddle", "eV": {"r²SCAN+rVV10": 1.12, "HSE06-D3(BJ)": 1.05, "optB88-vdW": 1.15, "rev-vdW-DF2": 1.1}, "agreement": "The slab's 4 methods with dispersion span 0.10 eV, or 9% of r²SCAN+rVV10's value."}, {"quantity": "energy of the highest saddle, from the reactants apart", "eV": {"r²SCAN+rVV10": 0.68, "HSE06-D3(BJ)": 0.62, "optB88-vdW": 0.8, "rev-vdW-DF2": 0.74}, "agreement": "The slab's 4 methods with dispersion agree on the sign, and span 0.18 eV, or 26% of r²SCAN+rVV10's value."}, {"quantity": "reaction energy with all the products on the surface, from the reactants apart", "eV": {"r²SCAN+rVV10": 0.36, "HSE06-D3(BJ)": 0.25, "optB88-vdW": 0.43, "rev-vdW-DF2": 0.37}, "agreement": "The slab's 4 methods with dispersion agree on the sign, and span 0.18 eV, or 50% of r²SCAN+rVV10's value."}], "states": [{"state": "the saddle", "is": "a saddle", "energy_eV": 0.68, "lengths_Å": {"H122–O99": 1.09, "Ru102–H121": 1.72, "H121–H122": 1.28, "Ru102–O99": 2.26}, "angles_deg": {"H121–H122–O99": 153, "Ru102–O99–H122": 59, "H122–H121–Ru102": 79, "O99–Ru102–H121": 69}, "imaginary_wavenumber_per_cm": 155, "bonded_neighbours_Å": {"O99": "H122 1.09, Ta83 1.89, Ru102 2.26", "Ru102": "H121 1.72, H122 1.93, C107 2.09, C109 2.11, C106 2.13, C104 2.15, C103 2.22, O97 2.25, O99 2.26", "H121": "Ru102 1.72", "H122": "O99 1.09, Ru102 1.93"}, "bader_charges_e": {"O99": -1.18, "Ru102": 0.85, "H121": -0.35, "H122": 0.52, "sum over the atoms from the gas": 0.17}, "gap_eV": {"r²SCAN+rVV10": 1.01, "HSE06-D3(BJ)": 1.98}, "dipole_e_Å": 0.07}, {"state": "the settled product", "bonded_neighbours_Å": {"O99": "H122 0.98, Ta83 1.89", "Ru102": "H121 1.71, O97 2.09, C109 2.10, C106 2.10, C104 2.11, C107 2.13, C103 2.23", "H121": "Ru102 1.71", "H122": "O99 0.98"}, "bader_charges_e": {"O99": -1.2, "Ru102": 0.77, "H121": -0.4, "H122": 0.61}, "gap_eV": {"r²SCAN+rVV10": 1.42, "HSE06-D3(BJ)": 2.44}, "dipole_e_Å": 0.1}], "notes_on_the_results": {"doubts": ["Its top has no imaginary vibration among the atoms that were moved, so it's very flat, or needs more of the face to move.", "Another proposed path, which might be lower, came to nothing in DFT. The path has a hump, at which no saddle was found."]}}], "rates": {"about": "Rates are by transition-state theory, from each named method's energies on r²SCAN+rVV10's structures, with a value for each temperature. The spread is the range of the methods' logarithms. rev-vdW-DF2 and optB88-vdW are close kin, so their agreement shows little. Gases are ideal, with their translation, rigid rotation, symmetry number and spin. Calculated vibrations are r²SCAN+rVV10's harmonic ones, of the whole molecule and of the surface's light atoms that it engages. A small imaginary one counts as real, and any under 50 cm⁻¹ is raised to that. Every site is taken to cover 0.2 nm², to match the calculated one, to ignore its neighbours and to trap each molecule that strikes it while it's empty. Desorption follows from that by detailed balance. “At once” marks a constant over kT/h, about 10¹³ s⁻¹, where this theory fails and no spread is given. A reaction's rate is how fast an unreacted site is converted for good, if that were its only reaction. A product can fall back until its by-product leaves, or until a further step uses it up, which is assumed to take a second. Only the time that a site spends unreacted is counted, so a rate can exceed that step's. The rate includes the wait for a molecule, so it can't exceed the collisions, and methods that all reach that limit may still differ on the barrier. Tunnelling, other conformers and a weakly bound molecule's free gliding are left out, so the spread isn't the whole error. These are single steps on an ideal face, and not rates of growth.", "celsius": [150, 250, 350, 450], "gas_pressure_Pa": 10, "log10_collisions_with_a_site_per_second": [5.3, 5.2, 5.2, 5.1], "the_whole_molecule": {"vibrations": "calculated", "entropy_of_adsorption_J_per_mol_K_at_250_C_and_1_bar": -127, "desorption": {"log10_prefactor_per_second_at_250_C": 15.6, "arrhenius_activation_energy_eV_at_250_C": {"r²SCAN+rVV10": 0.34, "HSE06-D3(BJ)": 0.33, "ωB97M-V": 0.38}, "log10_rate_constant_per_second": {"r²SCAN+rVV10": [11.6, 12.3, 12.9, "at once"], "rev-vdW-DF2": [12.6, "at once", "at once", "at once"], "optB88-vdW": [12.7, "at once", "at once", "at once"], "HSE06-D3(BJ)": [11.7, 12.5, 13.0, "at once"], "ωB97M-V": [11.1, 11.9, 12.5, 12.9], "spread": [1.6, null, null, null]}}, "log10_share_of_sites_taken_if_it_did_not_react": {"r²SCAN+rVV10": [-6.3, -7.1, -7.7, -8.1], "rev-vdW-DF2": [-7.4, -8.0, -8.4, -8.7], "optB88-vdW": [-7.4, -8.0, -8.4, -8.7], "HSE06-D3(BJ)": [-6.5, -7.2, -7.8, -8.2], "ωB97M-V": [-5.8, -6.7, -7.4, -7.8], "spread": [1.6, 1.3, 1.0, 0.9]}}, "reactions": [{"equation": "Ru(dmpd)* + H₂ → RuH* + Hdmpd", "note": "By r²SCAN+rVV10 at 150 °C its product mostly falls back, so its rate rests on the assumed further step, and would be higher if that is quicker.", "vibrations": "calculated", "over_its_transition_state_from_the_bound_molecule": {"log10_prefactor_per_second_at_250_C": 12.5, "arrhenius_activation_energy_eV_at_250_C": {"r²SCAN+rVV10": 0.23, "rev-vdW-DF2": 0.22, "optB88-vdW": 0.23, "HSE06-D3(BJ)": 0.26, "ωB97M-V": 0.3}, "log10_rate_constant_per_second": {"r²SCAN+rVV10": [9.8, 10.3, 10.7, 10.9], "rev-vdW-DF2": [9.9, 10.4, 10.7, 11.0], "optB88-vdW": [9.7, 10.3, 10.6, 10.9], "HSE06-D3(BJ)": [9.4, 10.0, 10.4, 10.7], "ωB97M-V": [9.0, 9.7, 10.1, 10.4], "spread": [0.9, 0.7, 0.6, 0.6]}}, "log10_reverse_rate_constant_per_second": {"r²SCAN+rVV10": [12.6, 12.7, 12.8, 12.9], "rev-vdW-DF2": ["at once", 13.0, 13.0, 13.1], "optB88-vdW": [12.8, 12.8, 12.9, 12.9], "HSE06-D3(BJ)": [12.0, 12.2, 12.4, 12.5], "ωB97M-V": [11.6, 11.9, 12.1, 12.2], "spread": [null, 1.1, 0.9, 0.9]}, "desorption_of_its_by_product": {"log10_prefactor_per_second_at_250_C": 20.2, "arrhenius_activation_energy_eV_at_250_C": {"r²SCAN+rVV10": 3.21, "rev-vdW-DF2": 3.02, "optB88-vdW": 3.07, "HSE06-D3(BJ)": 3.17, "ωB97M-V": 3.27}, "log10_rate_constant_per_second": {"r²SCAN+rVV10": [-18.1, -10.7, -5.8, -2.2], "rev-vdW-DF2": [-15.8, -8.9, -4.2, -0.9], "optB88-vdW": [-16.4, -9.4, -4.7, -1.3], "HSE06-D3(BJ)": [-17.5, -10.3, -5.4, -1.9], "ωB97M-V": [-18.8, -11.3, -6.3, -2.6], "spread": [3.0, 2.4, 2.1, 1.7]}}, "log10_rate_of_first_reaching_its_product_per_site_per_second": {"r²SCAN+rVV10": [3.5, 3.2, 3.0, 2.8], "rev-vdW-DF2": [2.5, 2.4, 2.3, 2.3], "optB88-vdW": [2.3, 2.2, 2.2, 2.1], "HSE06-D3(BJ)": [3.0, 2.8, 2.6, 2.5], "ωB97M-V": [3.2, 2.9, 2.8, 2.6], "spread": [1.2, 1.0, 0.8, 0.7]}, "log10_rate_per_site_per_second_if_it_were_the_only_reaction": {"r²SCAN+rVV10": [-9.1, -9.5, -9.8, -10.0], "rev-vdW-DF2": [-10.4, -10.6, -10.7, -10.7], "optB88-vdW": [-10.5, -10.6, -10.7, -10.8], "HSE06-D3(BJ)": [-9.1, -9.5, -9.8, -10.0], "ωB97M-V": [-8.4, -8.9, -9.3, -9.6], "spread": [2.1, 1.7, 1.4, 1.2]}}, {"equation": "Ru(dmpd)* + H₂ → RuH(dmpd)* + H*, with that H on an atom that held the fragment", "note": "By r²SCAN+rVV10 at 150 °C its product mostly falls back, so its rate rests on the assumed further step, and would be higher if that is quicker.", "vibrations": "calculated", "over_its_transition_state_from_the_bound_molecule": {"log10_prefactor_per_second_at_250_C": 13.0, "log10_rate_constant_per_second": {"r²SCAN+rVV10": [0.3, 2.8, 4.4, 5.6], "rev-vdW-DF2": [0.6, 3.0, 4.6, 5.8], "optB88-vdW": [-0.1, 2.4, 4.1, 5.4], "HSE06-D3(BJ)": [1.1, 3.4, 5.0, 6.1], "spread": [1.2, 1.0, 0.9, 0.7]}}, "log10_rate_per_site_per_second_if_it_were_the_only_reaction": {"r²SCAN+rVV10": [-15.7, -14.6, -13.9, -13.4], "rev-vdW-DF2": [-15.9, -14.8, -14.1, -13.5], "optB88-vdW": [-16.6, -15.3, -14.5, -13.9], "HSE06-D3(BJ)": [-14.4, -13.6, -13.1, -12.7], "spread": [2.2, 1.7, 1.4, 1.2]}}]}, "run_times": ["r²SCAN+rVV10 relaxation, with the learned potential PET-MAD choosing the steps, 17 runs (103 to 122 atoms): 74 to 1,654 s each on 16 vCPUs (AMD EPYC, Intel Xeon).", "r²SCAN+rVV10 single point, with a search for lower electronic states, 30 runs (103 to 122 atoms): 173 to 1,806 s each on 16 vCPUs (AMD EPYC, Intel Xeon).", "r²SCAN+rVV10 relaxation of a molecule in the DFT code, with the learned potential PET-MAD choosing the steps, 3 runs (2 to 19 atoms): 13 to 35 s each on 8 vCPUs (AMD EPYC).", "r²SCAN+rVV10 single point of a molecule in the DFT code, with a search for lower electronic states, 3 runs (2 to 19 atoms): 18 to 54 s each on 8 vCPUs (AMD EPYC).", "search for the step's paths with the learned potential PET-MAD and D3(BJ), 2 runs (122 atoms): 1,180 to 5,925 s each on 16 vCPUs (AMD EPYC).", "first guesses at the step's saddles with the learned potential PET-MAD and D3(BJ), 2 runs (122 atoms): 459 to 518 s each on 16 vCPUs (AMD EPYC).", "searches for saddles and their ends with a learned potential, and not DFT, 6 runs (122 atoms): 4 to 386 s each on one shared H100.", "turning groups about their bonds, with no energies, 2 runs: 3 s each on 4 vCPUs (AMD EPYC).", "checks of the proposed structures with the learned potential PET-MAD and D3(BJ), 2 runs (122 atoms): 336 to 800 s each on 8 vCPUs (AMD EPYC, Intel Xeon).", "r²SCAN+rVV10 search for saddles and their ends in the DFT code, with the learned potential PET-MAD choosing the steps, 3 runs (122 atoms): 1,168 to 3,081 s each on 32 vCPUs (AMD EPYC).", "anneals by molecular dynamics, and relaxations with a learned potential, and not DFT, 3 runs (103 to 122 atoms): 42 to 63 s each on one shared H100.", "rev-vdW-DF2 single point of a molecule in the DFT code, with a search for lower electronic states, 3 runs (2 to 19 atoms): 10 to 85 s each on 8 vCPUs (AMD EPYC, Intel Xeon).", "optB88-vdW single point of a molecule in the DFT code, with a search for lower electronic states, 3 runs (2 to 19 atoms): 10 to 88 s each on 8 vCPUs (AMD EPYC, Intel Xeon).", "HSE06-D3(BJ) single point of a molecule in the DFT code, with a search for lower electronic states, 3 runs (2 to 19 atoms): 9 to 126 s each on 8 vCPUs (AMD EPYC, Intel Xeon).", "rev-vdW-DF2 single point, with a search for lower electronic states, 6 runs (103 to 122 atoms): 92 to 174 s each on 16 vCPUs (AMD EPYC, Intel Xeon).", "optB88-vdW single point, with a search for lower electronic states, 6 runs (103 to 122 atoms): 91 to 190 s each on 16 vCPUs (AMD EPYC, Intel Xeon).", "HSE06-D3(BJ) single point, with a search for lower electronic states, 6 runs (103 to 122 atoms): 621 to 2,114 s each on 16 vCPUs (AMD EPYC, Intel Xeon).", "rev-vdW-DF2 single points on 3 structures in the DFT code, with a search for lower electronic states (122 atoms): 208 s on 16 vCPUs (AMD EPYC).", "optB88-vdW single points on 3 structures in the DFT code, with a search for lower electronic states (122 atoms): 291 s on 16 vCPUs (AMD EPYC).", "HSE06-D3(BJ) single points on 3 structures in the DFT code, with a search for lower electronic states (122 atoms): 1,849 s on 16 vCPUs (AMD EPYC).", "ωB97M-V single point, with a search for lower electronic states, 3 runs (103 to 120 atoms): 2,253 to 7,942 s each on 16 vCPUs (AMD EPYC, Intel Xeon).", "ωB97M-V single point of a molecule in the DFT code, with a search for lower electronic states, 3 runs (2 to 19 atoms): 25 to 407 s each on 8 vCPUs (AMD EPYC, Intel Xeon).", "rev-vdW-DF2 single points on 4 structures in the DFT code, with a search for lower electronic states (122 atoms): 1,518 s on 16 vCPUs (Intel Xeon).", "optB88-vdW single points on 4 structures in the DFT code, with a search for lower electronic states (122 atoms): 913 s on 16 vCPUs (Intel Xeon).", "HSE06-D3(BJ) single points on 4 structures in the DFT code, with a search for lower electronic states (122 atoms): 3,257 s on 16 vCPUs (AMD EPYC).", "ωB97M-V single points on 4 structures in the DFT code, with a search for lower electronic states (122 atoms): 26,203 s on 16 vCPUs (Intel Xeon).", "a run of the DFT code that needed more memory, 3 runs (120 to 122 atoms): 1,064 to 5,197 s each on 16 vCPUs (AMD EPYC, Intel Xeon).", "ωB97M-V single point, with a search for lower electronic states, 2 runs (120 to 122 atoms): 1,051 to 3,846 s each on 32 vCPUs (AMD EPYC, Intel Xeon).", "rev-vdW-DF2 single points on 6 structures in the DFT code, with a search for lower electronic states (122 atoms): 1,918 s on 16 vCPUs (Intel Xeon).", "optB88-vdW single points on 6 structures in the DFT code, with a search for lower electronic states (122 atoms): 1,023 s on 16 vCPUs (Intel Xeon).", "HSE06-D3(BJ) single points on 6 structures in the DFT code, with a search for lower electronic states (122 atoms): 14,625 s on 16 vCPUs (Intel Xeon).", "ωB97M-V single points on 6 structures in the DFT code, with a search for lower electronic states (122 atoms): 7,117 s on 32 vCPUs (AMD EPYC).", "r²SCAN+rVV10 force constants by finite differences in the DFT code, 12 runs (103 to 122 atoms): 217 to 2,864 s each on 16 vCPUs (AMD EPYC, Intel Xeon).", "r²SCAN+rVV10 force constants by finite differences in the DFT code, 2 runs (2 to 19 atoms): 25 to 864 s each on 8 vCPUs (AMD EPYC, Intel Xeon)."]}